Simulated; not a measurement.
{"formula": "Fe8Ir", "space_group": "I4/mmm", "property": "magnetocrystalline anisotropy and orbital moments", "method": {"name": "r²SCAN with spin–orbit coupling, in the projected form, by second variation, summed by tetrahedra, without the spins' canting", "program": "dft", "known_error": "On 20 ferromagnetic metals in our tests, given their measured structures and orders, it had the measured easy direction for 16 and the anisotropy constant within a factor of two for 10, but another order can reverse its sign. r²SCAN has no unique form for spins that can tilt. On 60 random magnets with small cells, in the DFT code but with smearing, older PAW data and coarser k-meshes, the spin–orbit part in its multicollinear form, which we trust less, differed from the projected form's by a median of 21%, and had the other sign for 6."}, "notes": ["The anisotropy field is 2K/M, the magnetic hardness is √(K/μ₀M²), and the bound on the energy product is for a coercivity as large as that field.", "With so heavy an element, second variation can be a third off a self-consistent result.", "The anisotropy is for 0 K, and includes the dipolar energy. We haven't tested the orbital moments against measurements.", "An element's sites are numbered as they come in the structure.", "The remaining notes are on the crystal's structure and ground state.", "r²SCAN puts the magnetic metals Cr, Fe and Co too low in energy beside many of their compounds, so one that has been made can seem unstable, most of all where that element is among its competing phases.", "r²SCAN can give a metal moments that are too large, or that the real one lacks, and can choose the wrong order."], "values": {"anisotropy_constant_MJ_per_m3": 1.71, "anisotropy_energy_meV_per_magnetic_atom": 0.15, "easy_axis": "c", "direction_is_clear_of_the_k_point_error": true, "anisotropy_field_T": 1.8, "magnetic_hardness_parameter": 0.61, "bound_on_the_energy_product_kJ_per_m3": 1158, "spin_magnetisation_T": 2.41, "orbital_moments_μB": {"spins along c": {"Fe1": 0.07, "Fe2": 0.058, "Ir": 0.051}, "spins along a": {"Fe1": 0.065, "Fe2": 0.054, "Ir": 0.056}}}, "structure": {"cell": {"a": 8.709, "c": 2.894}, "sites": [["Fe", "8h", 0.33, 0.33, 0], ["Fe", "8i", 0.3355, 0, 0], ["Ir", "2a", 0, 0, 0]], "relaxed_in": "r²SCAN", "starting_structure": "a calculated one from the Alexandria database"}, "ground_state": {"method": "r²SCAN", "program": "dft", "energy_above_hull_meV_per_atom": 6, "magnetic_order": "ferromagnetic"}, "notes_on_the_results": {"notes": ["Spin–orbit coupling is added to the collinear state by second variation. In r²SCAN the spin moments within atomic spheres are Fe1 2.91, Fe2 2.88, Ir 0.70 μB. The magnetic atoms are taken to be those of Fe1 and Fe2.", "The easy axis is c. Spins at right angles to it, along a, cost 0.147 meV per magnetic atom more, so K = 1.71 MJ/m³, to within about 0.07 from the k-points and how they are summed.", "In meV per magnetic atom, the energy along a less that along c is made of +0.143 from spin–orbit coupling in second variation with smearing, −0.001 from removing the smearing and +0.004 from the dipolar fields between the atoms (without a sample's shape). Half the change in each element's spin–orbit energy is Fe +0.016, Ir +0.115. That splits what two elements cause together equally between them, and would add up to the first part if second order were exact.", "Orbital moments are means over a site's atoms, projected on orthogonalised (Löwdin) atomic orbitals, in second variation, and positive where parallel to the atom's spin.", "The dipolar part is summed over the spin density of the run without spin–orbit coupling. It leaves out each atom's field on itself, taking an atom to be all the points that lie nearest to it.", "In its projected form, r²SCAN sees the spin density only along the direction that is being tested, so a tilt of the spins away from that direction has no exchange field. Symmetry lets the spins cant when they lie along some of these directions. The projected form leaves out the energy of that canting, which can exceed the whole anisotropy, and reverse its sign.", "The finest k-mesh has 10,125 points. The directions' energies are summed on it by tetrahedra, which have no smearing but converge more slowly with the k-mesh. The density, the spin and orbital moments and the elements' shares have a Gaussian smearing of 0.1 eV. The PAW data and the cutoff, of 627 eV, are the defaults of the DFT code."]}, "run_times": {"this_property": ["r²SCAN single point (9 atoms, 375 k-points, spin-polarised): 36 s on 4 vCPUs (Intel Xeon).", "NumPy and SciPy, dipolar sum over the spin density: 7 s on 4 vCPUs (Intel Xeon).", "r²SCAN single point with force-theorem magnetic anisotropy, continued from the converged state, 2 runs (9 atoms, 375 k-points, spin-polarised): 6.4 min (3,000-point k-mesh for the non-self-consistent bands) and 15 min (10,125-point k-mesh for the non-self-consistent bands) on 4 vCPUs (Intel Xeon).", "Together these used 87 vCPU-minutes."]}}